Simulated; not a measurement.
{"material": "amorphous Si₀.₈Mg₀.₂O₁.₈ on 4H-SiC", "family": "amorphous insulators on GaN and silicon carbide", "design": {"channel": "4H-SiC", "host": "Si", "guest": "Mg", "share": 0.2, "nitrogen": 0}, "what": "one cell of amorphous Si₀.₈Mg₀.₂O₁.₈", "formula": "Mg8O72Si32", "method": "Quenched from the melt with the learned potential PET-MAD, which also gave the vibrations, and relaxed with its cell in r²SCAN (our DFT code). The gap with vibrations is from one snapshot, so its difference from the gap at rest is noisy. A gap is at Γ. It passes over one filled level for every 20 anions, and up to as many empty ones that are spread over fewer than ten atoms. The optical permittivity is from r²SCAN in VASP.", "check_against_measurements": {"summary": "Barriers for holes were compared with 18 photoemission values from three groups, mostly of simple oxides on GaN. A change of insulator within one group's values was 0.63 eV off, against 1.03 eV for predicting no change, but among the metal oxides alone it was hardly better than predicting no change. Barriers for electrons failed the same check (1.6 eV off, no better than no change), and oxynitrides, the interface's own dipole and the other properties are unchecked.", "properties": {"barrier for holes": {"bar": "missed, with an error in a change of 0.63 eV, where 0.5 was allowed and predicting no change gives 1.03", "least_change_taken_as_resolved": "0.65 eV"}}, "failed": {"barrier for electrons": "an error in a change of 1.63 eV, against a bar of 0.50 and 1.60 for predicting no change"}}, "known_limit": "Against 12 measured cases on GaN and SiC, ten of this method's conduction edges were within about 0.8 eV, as often high as low. MgO's was about 3 eV too low, and that of an oxide of Al and Ti 1.5 eV too high. So a change in the barrier for electrons between insulators was no better than predicting none.", "caveats": ["By our own rule, a cell is partly crystallised if its cations' strongest Bragg peak is over half a perfect crystal's. Glassy ones have 0.15 to 0.4 of it, and some lie between.", "The hybrid's gaps of these glasses can miss those of real films by about 2 eV either way. Silica's is 9.9 eV against a measured 8.9 (Afanas'ev and Stesmans, 2000), and MgO's barriers on GaN are 2.3 eV for holes and 0.1 for electrons, against a measured 1.2 and 2.8 (Supardan and colleagues, 2019)."], "quench_ps": 13.8, "partly_crystallised": false, "density_g_cm3": 2.241, "optical_permittivity_zz": 2.177, "gap_ev": {"r2scan": 4.757, "hse06": 5.8, "dielectric_dependent_pbe0": 8.659, "dielectric_dependent_pbe0_with_vibrations": 8.548}, "cations": {"Mg": {"anions_around": 4.0, "median_bond_angstrom": 2.036}, "Si": {"anions_around": 4.031, "median_bond_angstrom": 1.625}}, "largest_force_left_ev_angstrom": 0.026, "structure_from_learned_potential": {"lattice_angstrom": [[11.901, 0.0, 0.0], [0.0, 11.901, 0.0], [0.0, 0.0, 11.901]], "sites_fractional": [["O", 0.2618, 0.1119, 0.2449], ["O", 0.9705, 0.3044, 0.6787], ["O", 0.5825, 0.745, 0.5657], ["O", 0.6768, 0.5632, 0.513], ["Si", 0.2967, 0.958, 0.5334], ["Si", 0.6056, 0.0059, 0.3989], ["Mg", 0.6186, 0.6275, 0.2415], ["Si", 0.4918, 0.966, 0.1839], ["O", 0.4117, 0.3732, 0.8406], ["O", 0.0627, 0.1875, 0.229], ["O", 0.3234, 0.1563, 0.9151], ["Si", 0.5427, 0.2283, 0.4961], ["O", 0.3606, 0.9253, 0.1893], ["O", 0.7956, 0.9339, 0.79], ["O", 0.7714, 0.208, 0.7198], ["Si", 0.9013, 0.1918, 0.6771], ["Mg", 0.038, 0.3708, 0.8039], ["O", 0.1887, 0.7443, 0.1171], ["O", 0.3051, 0.6858, 0.3223], ["Si", 0.9685, 0.109, 0.903], ["O", 0.8868, 0.1994, 0.9653], ["Si", 0.8872, 0.33, 0.0107], ["O", 0.4057, 0.2569, 0.4917], ["Si", 0.211, 0.2213, 0.9408], ["O", 0.6412, 0.6869, 0.0817], ["O", 0.4118, 0.4874, 0.3527], ["Si", 0.5239, 0.6075, 0.0362], ["O", 0.5554, 0.8952, 0.0853], ["O", 0.5769, 0.4955, 0.9769], ["O", 0.5564, 0.3859, 0.4725], ["O", 0.2111, 0.2579, 0.0737], ["O", 0.9507, 0.1018, 0.7684], ["O", 0.8909, 0.125, 0.5556], ["Si", 0.9643, 0.2838, 0.2593], ["O", 0.4969, 0.5147, 0.6442], ["O", 0.7773, 0.7506, 0.7229], ["O", 0.0072, 0.8274, 0.7147], ["O", 0.5675, 0.2224, 0.6348], ["O", 0.7558, 0.3725, 0.0085], ["Si", 0.3025, 0.3744, 0.7676], ["Si", 0.5559, 0.226, 0.1729], ["Si", 0.6029, 0.4702, 0.5756], ["O", 0.4673, 0.5959, 0.1572], ["Si", 0.3936, 0.6156, 0.3945], ["O", 0.4906, 0.3003, 0.2665], ["O", 0.2777, 0.9441, 0.3977], ["O", 0.3895, 0.6961, 0.7231], ["O", 0.7206, 0.0479, 0.343], ["Si", 0.6945, 0.8426, 0.7853], ["O", 0.8722, 0.2067, 0.3231], ["Si", 0.378, 0.5849, 0.6533], ["Si", 0.6616, 0.2822, 0.7147], ["Si", 0.6414, 0.683, 0.4599], ["O", 0.8536, 0.8996, 0.5777], ["O", 0.0372, 0.7366, 0.2902], ["O", 0.7398, 0.7276, 0.3799], ["O", 0.9815, 0.8297, 0.1005], ["Si", 0.5256, 0.4165, 0.3329], ["Mg", 0.1463, 0.6634, 0.398], ["O", 0.0515, 0.7575, 0.5078], ["Si", 0.1962, 0.2248, 0.2036], ["Si", 0.0871, 0.7994, 0.1804], ["O", 0.6762, 0.2363, 0.4379], ["Mg", 0.33, 0.6919, 0.1589], ["O", 0.6304, 0.802, 0.8991], ["O", 0.9205, 0.3365, 0.1444], ["O", 0.9486, 0.9836, 0.9496], ["Si", 0.258, 0.9774, 0.2673], ["O", 0.8831, 0.0247, 0.1555], ["O", 0.9294, 0.9595, 0.3903], ["O", 0.4434, 0.687, 0.9673], ["Si", 0.874, 0.8525, 0.7041], ["Si", 0.6299, 0.3704, 0.9685], ["O", 0.5449, 0.9286, 0.3036], ["O", 0.2838, 0.4959, 0.7047], ["Mg", 0.4571, 0.2353, 0.8997], ["O", 0.5029, 0.1001, 0.1598], ["O", 0.6852, 0.2198, 0.2107], ["O", 0.1847, 0.2837, 0.4824], ["Si", 0.2881, 0.2258, 0.5499], ["Mg", 0.4658, 0.7669, 0.8342], ["Si", 0.5468, 0.8723, 0.5893], ["Mg", 0.9135, 0.7882, 0.3956], ["Si", 0.8978, 0.931, 0.065], ["Si", 0.6548, 0.8162, 0.0354], ["O", 0.0965, 0.1518, 0.9209], ["O", 0.5198, 0.1035, 0.4348], ["O", 0.5757, 0.8818, 0.7248], ["O", 0.2894, 0.2744, 0.6762], ["Si", 0.1524, 0.381, 0.3885], ["O", 0.6314, 0.4739, 0.2784], ["O", 0.2221, 0.3343, 0.2767], ["Si", 0.0861, 0.8512, 0.5987], ["O", 0.6172, 0.2983, 0.8476], ["O", 0.963, 0.4069, 0.9353], ["O", 0.7766, 0.8663, 0.0434], ["O", 0.6847, 0.4043, 0.6606], ["Mg", 0.9922, 0.0375, 0.2652], ["O", 0.5493, 0.2821, 0.0446], ["O", 0.5265, 0.669, 0.3781], ["O", 0.4229, 0.9156, 0.5663], ["O", 0.1948, 0.3384, 0.8562], ["Si", 0.7396, 0.1823, 0.3311], ["O", 0.2219, 0.8681, 0.607], ["O", 0.0194, 0.3662, 0.3492], ["Si", 0.9287, 0.0009, 0.5179], ["O", 0.2772, 0.0887, 0.5619], ["O", 0.1696, 0.507, 0.4206], ["O", 0.3519, 0.621, 0.5233], ["O", 0.0543, 0.9807, 0.5655], ["O", 0.6348, 0.9408, 0.5135], ["O", 0.1331, 0.9324, 0.2285]]}, "structure_after_r2scan": {"lattice_angstrom": [[11.825, -0.049, 0.313], [-0.049, 11.885, -0.268], [0.313, -0.268, 11.85]], "sites_fractional": [["O", 0.2624, 0.1073, 0.2479], ["O", 0.9956, 0.3079, 0.6808], ["O", 0.573, 0.7554, 0.5764], ["O", 0.6751, 0.5734, 0.5217], ["Si", 0.2896, 0.9607, 0.531], ["Si", 0.5993, 0.0054, 0.4028], ["Mg", 0.6281, 0.6297, 0.2509], ["Si", 0.4963, 0.9612, 0.1898], ["O", 0.4249, 0.3649, 0.8146], ["O", 0.0647, 0.1809, 0.2182], ["O", 0.3315, 0.149, 0.8895], ["Si", 0.5442, 0.2331, 0.5017], ["O", 0.3645, 0.9196, 0.1843], ["O", 0.7787, 0.9493, 0.7985], ["O", 0.785, 0.2308, 0.7115], ["Si", 0.9159, 0.2022, 0.6726], ["Mg", 0.0573, 0.3761, 0.8085], ["O", 0.1999, 0.7322, 0.1175], ["O", 0.303, 0.6793, 0.3297], ["Si", 0.9737, 0.1058, 0.8933], ["O", 0.8921, 0.1933, 0.9683], ["Si", 0.8915, 0.3255, 0.015], ["O", 0.4072, 0.2645, 0.508], ["Si", 0.2199, 0.2134, 0.932], ["O", 0.6493, 0.6811, 0.0754], ["O", 0.4111, 0.4835, 0.367], ["Si", 0.5315, 0.6, 0.0471], ["O", 0.5749, 0.8921, 0.0948], ["O", 0.5794, 0.4856, 0.9822], ["O", 0.5599, 0.3902, 0.4806], ["O", 0.2265, 0.2365, 0.0683], ["O", 0.9498, 0.105, 0.7597], ["O", 0.9061, 0.1395, 0.5464], ["Si", 0.9664, 0.2774, 0.2568], ["O", 0.4901, 0.5307, 0.6508], ["O", 0.7647, 0.7684, 0.7131], ["O", 0.9935, 0.8414, 0.7084], ["O", 0.5759, 0.2245, 0.6373], ["O", 0.759, 0.3662, 0.0183], ["Si", 0.3045, 0.3754, 0.7684], ["Si", 0.5594, 0.2211, 0.1756], ["Si", 0.5994, 0.4802, 0.584], ["O", 0.4801, 0.5925, 0.1732], ["Si", 0.3866, 0.614, 0.406], ["O", 0.4957, 0.2986, 0.2748], ["O", 0.276, 0.9414, 0.3943], ["O", 0.373, 0.7061, 0.7404], ["O", 0.714, 0.0433, 0.336], ["Si", 0.6782, 0.8558, 0.7851], ["O", 0.8736, 0.1934, 0.3138], ["Si", 0.3671, 0.594, 0.665], ["Si", 0.6675, 0.2917, 0.7135], ["Si", 0.6332, 0.6878, 0.4687], ["O", 0.8446, 0.9238, 0.5819], ["O", 0.0295, 0.7339, 0.2775], ["O", 0.7309, 0.7284, 0.379], ["O", 0.0007, 0.8241, 0.0785], ["Si", 0.5293, 0.4177, 0.342], ["Mg", 0.1358, 0.6608, 0.3871], ["O", 0.0391, 0.7589, 0.4992], ["Si", 0.201, 0.2154, 0.199], ["Si", 0.0915, 0.7935, 0.1704], ["O", 0.6774, 0.2383, 0.4341], ["Mg", 0.3376, 0.6801, 0.1633], ["O", 0.6176, 0.8021, 0.8981], ["O", 0.9243, 0.3347, 0.1481], ["O", 0.9586, 0.9782, 0.9332], ["Si", 0.2578, 0.9725, 0.2652], ["O", 0.8824, 0.0064, 0.1451], ["O", 0.9232, 0.9593, 0.3845], ["O", 0.4407, 0.6729, 0.9889], ["Si", 0.8613, 0.8727, 0.7037], ["Si", 0.6354, 0.362, 0.9761], ["O", 0.5342, 0.9251, 0.3121], ["O", 0.2787, 0.4999, 0.7212], ["Mg", 0.4651, 0.2325, 0.8821], ["O", 0.5059, 0.0946, 0.1668], ["O", 0.69, 0.2139, 0.2056], ["O", 0.1871, 0.2829, 0.4734], ["Si", 0.2811, 0.2294, 0.5495], ["Mg", 0.4479, 0.7604, 0.8612], ["Si", 0.5366, 0.8844, 0.5976], ["Mg", 0.9061, 0.7886, 0.3882], ["Si", 0.9095, 0.9176, 0.0466], ["Si", 0.6648, 0.8081, 0.0285], ["O", 0.1029, 0.1491, 0.907], ["O", 0.5165, 0.1075, 0.4406], ["O", 0.563, 0.9028, 0.7326], ["O", 0.2612, 0.2827, 0.6761], ["Si", 0.151, 0.3782, 0.3859], ["O", 0.6364, 0.4753, 0.2854], ["O", 0.2215, 0.332, 0.2677], ["Si", 0.0762, 0.8547, 0.5901], ["O", 0.6256, 0.2946, 0.851], ["O", 0.9679, 0.4033, 0.9396], ["O", 0.793, 0.8449, 0.0179], ["O", 0.6767, 0.4178, 0.6694], ["Mg", 0.9846, 0.0343, 0.2559], ["O", 0.5508, 0.2741, 0.0486], ["O", 0.5203, 0.668, 0.3912], ["O", 0.4143, 0.9243, 0.5687], ["O", 0.2076, 0.3411, 0.8729], ["Si", 0.7384, 0.1764, 0.3245], ["O", 0.2121, 0.8691, 0.6006], ["O", 0.0174, 0.3566, 0.3533], ["Si", 0.9287, 0.0093, 0.5113], ["O", 0.269, 0.0929, 0.5589], ["O", 0.1627, 0.5067, 0.4174], ["O", 0.3391, 0.6242, 0.5365], ["O", 0.0534, 0.9821, 0.5512], ["O", 0.6289, 0.9471, 0.5169], ["O", 0.1344, 0.9269, 0.2238]]}, "run_times": ["r²SCAN and HSE06 on the channel's crystal in our DFT code (8 atoms): 8 s on 16 vCPUs (Intel Xeon).", "melt, quench and vibrations of the glass with PET-MAD, 6 runs (112 atoms): 4,597 to 8,632 s each on 4 vCPUs (AMD EPYC).", "r²SCAN relaxation of the glass in our DFT code, 6 runs (112 atoms): 106 to 1,488 s each on 16 vCPUs (AMD EPYC, Intel Xeon).", "levels of the glass in our DFT code, once with HSE06 and twice with dielectric-dependent PBE0, 6 runs (112 atoms): 199 to 477 s each on 16 vCPUs (AMD EPYC, Intel Xeon).", "melt and quench of the insulator on the channel with PET-MAD, 10 runs (292 atoms): 1,307 to 2,851 s each on 16 vCPUs (AMD EPYC).", "r²SCAN relaxation of the stack in our DFT code, 10 runs (388 atoms): 196 to 830 s each on 16 vCPUs (AMD EPYC, Intel Xeon)."]}